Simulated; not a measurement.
{"formula": "Ce3HfO7", "space_group": "Cmcm", "property": "Bader charges", "method": {"name": "r²SCAN+U (U = 1 eV on Ce), with Bader's analysis of the density", "program": "our DFT code", "known_error": "In our tests on over 100 crystals, our DFT code's and VASP's mean charges of an element differed by 0.01 e in the median, and by about 0.3 e at most, in perchlorates, where our DFT code's match a calculation with all the electrons."}, "notes": ["Sites are numbered by element in the order of the structure's list, and are given only where an element's atoms differ by 0.05 e or more.", "A Bader charge is not an oxidation state: in a salt it's usually smaller, and in an alloy it also counts how the atoms share the space.", "Our own script averages the atoms' charges, and gives any maximum of the density on a bond between two like atoms of a non-metal or metalloid to those atoms.", "Electrons between the atoms, as in an electride, count as an atom's unless the density has a maximum there.", "The values leave out spin–orbit coupling.", "The remaining notes are on the crystal's structure and ground state.", "r²SCAN+U can choose the wrong magnetic order, or give one to a crystal that really has none."], "caution": "The crystal's structure or ground state is in some doubt; see the notes after the results.", "values": {"mean_charges_e": {"Ce": 2.26, "Hf": 2.7, "O": -1.36}, "charges_of_unlike_sites_e": {"Ce1": 2.2, "Ce2": 2.29, "O1": -1.31, "O2": -1.39, "O3": -1.35, "O4": -1.36}, "mean_basin_volumes_Å3": {"Ce": 16.8, "Hf": 10.2, "O": 14.3}}, "structure": {"cell": {"a": 7.692, "b": 10.851, "c": 7.702}, "sites": [["Ce", "4a", 0, 0, 0], ["Ce", "8g", 0.2342, 0.2648, 0.25], ["Hf", "4b", 0, 0.5, 0], ["O", "4c", 0, 0.1382, 0.25], ["O", "4c", 0, 0.427, 0.25], ["O", "4c", 0, 0.8689, 0.25], ["O", "16h", 0.2047, 0.3746, 0.5312]], "relaxed_in": "r²SCAN+U (U = 1 eV on Ce)", "starting_structure": "a calculated one from the Alexandria database"}, "ground_state": {"method": "r²SCAN+U", "program": "our DFT code", "energy_above_hull_meV_per_atom": 7, "magnetic_order": "ferromagnetic", "kind_of_order_is_decided_in_this_method": false}, "notes_on_the_results": {"notes": ["The remaining notes are on the crystal's structure and ground state.", "The magnetic order is undecided, since the lowest states are too close to rank with confidence.", "The ground state's Fermi level lies less than 0.1 eV below a gap of about 1.1 eV, with 2 holes between them for every 22 atoms.", "The crystal comes out as a metal with its U, which suits insulators: a U favours moments, and an order of charges or orbitals that would open a gap can be missed."]}, "run_times": {"this_property": ["Our DFT code, r²SCAN+U single point with Bader charges (22 atoms, 300 k-points, spin-polarised): 4.6 min on 16 vCPUs (Intel Xeon)."]}}